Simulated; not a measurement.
{"series": "On ZnF₂(110), one Zn atom takes one C₂H₅ after another", "what_changes": "their number", "about": "These values are gathered from the members' own records, and the series may have further members that aren't given here. A pair of members is compared in the methods that have both. The methods disagree on it if two put it in opposite orders, each by more than any stated margin, and it's otherwise too close to tell if one is within that margin. Signs are counted likewise. A percentage is null where the mean size is within the margin. Agreement between methods doesn't show that they're right.", "quantities": [{"quantity": "the energy to take up the last ligand from its acid, in eV", "methods_and_checks": ["A model of a step in thermal atomic layer etching. Materials and reagents are varied systematically, so this pair needn't be a known or workable etch. Each value is the energy of its equation's right side less the left, so a large positive one is a very unfavourable step. What isn't in square brackets is a gas. Each gas is the one written molecule, though some would condense or form dimers, as those of Al and Ga do strongly. Plane-wave PAW DFT, with no zero-point terms. Learned potentials proposed the structures, r²SCAN+rVV10 converged them, and any other method is a single point on those. RPBE has no dispersion term, so can put a state that dispersion binds, as it does a large adsorbed molecule, far too high. This sort missed our check against the temperatures at which chlorosilanes and TiCl₄ begin to etch fluoride powders, which tests only an order. Over 17 cases, the energy of an atom's whole removal from one flat face in r²SCAN+rVV10 put 28 of 38 like pairs (74%) in the measured order, where the mark was 75% and chance gives 50%. Those cases rest on seven slabs, and no other ligand or sort of surface was tested. With two or more ligands on the atom, one search alone can miss a far lower form. "], "members": [{"member": "1", "note": "[surface] + C₂H₆ → [Zn with 1 C₂H₅] + HF. By a learned potential, the surface with 1 C₂H₅ on its Zn atom and 1 F fewer is metastable by about 0.6 eV.", "r²SCAN+rVV10": 2.14, "HSE06-D3(BJ)": 2.09, "rev-vdW-DF2": 1.99, "RPBE": 2.42, "ωB97M-V": 2.14}, {"member": "2", "note": "[Zn with 1 C₂H₅] + C₂H₆ → [Zn with 2 C₂H₅] + HF. With 2 C₂H₅, the Zn atom has moved 2.2 Å from its site, and is already partly removed. With 2 C₂H₅, a ligand is mainly bonded to a neighbouring Zn atom. By a learned potential, the surface with 2 C₂H₅ on its Zn atom and 2 F fewer is metastable by about 1.2 eV.", "r²SCAN+rVV10": 1.92, "HSE06-D3(BJ)": 1.63, "rev-vdW-DF2": 1.44, "RPBE": 1.21, "ωB97M-V": 1.86}], "agreement": {"margin": 0.03, "all methods but RPBE": {"on_each_member's_sign": {"agree": 2, "disagree": 0}, "on_each_pair's_order": {"agree": 1, "disagree": 0}}, "all methods": {"on_each_member's_sign": {"agree": 2, "disagree": 0}, "on_each_pair's_order": {"agree": 1, "disagree": 0}}, "HSE06-D3(BJ) against r²SCAN+rVV10": {"on_each_member's_sign": {"agree": 2, "disagree": 0}, "on_each_pair's_order": {"agree": 1, "disagree": 0}, "mean_difference": -0.17, "mean_absolute_difference_as_percent_of_the_mean_size": 8.4, "mean_absolute_difference_in_changes_between_members_as_percent_of_their_mean_size": 109.1}, "rev-vdW-DF2 against r²SCAN+rVV10": {"on_each_member's_sign": {"agree": 2, "disagree": 0}, "on_each_pair's_order": {"agree": 1, "disagree": 0}, "mean_difference": -0.315, "mean_absolute_difference_as_percent_of_the_mean_size": 15.5, "mean_absolute_difference_in_changes_between_members_as_percent_of_their_mean_size": 150.0}, "ωB97M-V against r²SCAN+rVV10": {"on_each_member's_sign": {"agree": 2, "disagree": 0}, "on_each_pair's_order": {"agree": 1, "disagree": 0}, "mean_difference": -0.03, "mean_absolute_difference_as_percent_of_the_mean_size": 1.5, "mean_absolute_difference_in_changes_between_members_as_percent_of_their_mean_size": 27.3}, "RPBE against r²SCAN+rVV10": {"on_each_member's_sign": {"agree": 2, "disagree": 0}, "on_each_pair's_order": {"agree": 1, "disagree": 0}, "mean_difference": -0.215, "mean_absolute_difference_as_percent_of_the_mean_size": 24.4, "mean_absolute_difference_in_changes_between_members_as_percent_of_their_mean_size": 450.0}}}, {"quantity": "the energy for the atom to leave with its ligands, in eV", "methods_and_checks": ["A model of a step in thermal atomic layer etching. Materials and reagents are varied systematically, so this pair needn't be a known or workable etch. Each value is the energy of its equation's right side less the left, so a large positive one is a very unfavourable step. What isn't in square brackets is a gas. Each gas is the one written molecule, though some would condense or form dimers, as those of Al and Ga do strongly. Plane-wave PAW DFT, with no zero-point terms. Learned potentials proposed the structures, r²SCAN+rVV10 converged them, and any other method is a single point on those. RPBE has no dispersion term, so can put a state that dispersion binds, as it does a large adsorbed molecule, far too high. This sort missed our check against the temperatures at which chlorosilanes and TiCl₄ begin to etch fluoride powders, which tests only an order. Over 17 cases, the energy of an atom's whole removal from one flat face in r²SCAN+rVV10 put 28 of 38 like pairs (74%) in the measured order, where the mark was 75% and chance gives 50%. Those cases rest on seven slabs, and no other ligand or sort of surface was tested. With two or more ligands on the atom, one search alone can miss a far lower form. "], "members": [{"member": "1", "note": "[Zn with 1 C₂H₅] → [vacancy] + ZnF(C₂H₅). By a learned potential, the surface with 1 C₂H₅ on its Zn atom and 1 F fewer is metastable by about 0.6 eV. In r²SCAN+rVV10 the vacancy can heal by 0.7 eV.", "r²SCAN+rVV10": 2.61, "HSE06-D3(BJ)": 2.15, "rev-vdW-DF2": 1.74, "RPBE": 0.08, "ωB97M-V": 2.42}, {"member": "2", "note": "[Zn with 2 C₂H₅] → [vacancy] + Zn(C₂H₅)₂. With 2 C₂H₅, the Zn atom has moved 2.2 Å from its site, and is already partly removed. With 2 C₂H₅, a ligand is mainly bonded to a neighbouring Zn atom. By a learned potential, the surface with 2 C₂H₅ on its Zn atom and 2 F fewer is metastable by about 1.2 eV. In r²SCAN+rVV10 the vacancy can heal by 0.7 eV.", "r²SCAN+rVV10": 2.01, "HSE06-D3(BJ)": 1.74, "rev-vdW-DF2": 1.56, "RPBE": 0.15, "ωB97M-V": 1.81}], "agreement": {"margin": 0.03, "all methods but RPBE": {"on_each_member's_sign": {"agree": 2, "disagree": 0}, "on_each_pair's_order": {"agree": 1, "disagree": 0}}, "all methods": {"on_each_member's_sign": {"agree": 2, "disagree": 0}, "on_each_pair's_order": {"agree": 0, "disagree": 1}}, "HSE06-D3(BJ) against r²SCAN+rVV10": {"on_each_member's_sign": {"agree": 2, "disagree": 0}, "on_each_pair's_order": {"agree": 1, "disagree": 0}, "mean_difference": -0.365, "mean_absolute_difference_as_percent_of_the_mean_size": 15.8, "mean_absolute_difference_in_changes_between_members_as_percent_of_their_mean_size": 31.7}, "rev-vdW-DF2 against r²SCAN+rVV10": {"on_each_member's_sign": {"agree": 2, "disagree": 0}, "on_each_pair's_order": {"agree": 1, "disagree": 0}, "mean_difference": -0.66, "mean_absolute_difference_as_percent_of_the_mean_size": 28.6, "mean_absolute_difference_in_changes_between_members_as_percent_of_their_mean_size": 70.0}, "ωB97M-V against r²SCAN+rVV10": {"on_each_member's_sign": {"agree": 2, "disagree": 0}, "on_each_pair's_order": {"agree": 1, "disagree": 0}, "mean_difference": -0.195, "mean_absolute_difference_as_percent_of_the_mean_size": 8.4, "mean_absolute_difference_in_changes_between_members_as_percent_of_their_mean_size": 1.7}, "RPBE against r²SCAN+rVV10": {"on_each_member's_sign": {"agree": 2, "disagree": 0}, "on_each_pair's_order": {"agree": 0, "disagree": 1}, "mean_difference": -2.19, "mean_absolute_difference_as_percent_of_the_mean_size": 95.0, "mean_absolute_difference_in_changes_between_members_as_percent_of_their_mean_size": 111.7}}}, {"quantity": "the energy of the whole removal from this site, in eV", "methods_and_checks": ["A model of a step in thermal atomic layer etching. Materials and reagents are varied systematically, so this pair needn't be a known or workable etch. Each value is the energy of its equation's right side less the left, so a large positive one is a very unfavourable step. What isn't in square brackets is a gas. Each gas is the one written molecule, though some would condense or form dimers, as those of Al and Ga do strongly. Plane-wave PAW DFT, with no zero-point terms. Learned potentials proposed the structures, r²SCAN+rVV10 converged them, and any other method is a single point on those. RPBE has no dispersion term, so can put a state that dispersion binds, as it does a large adsorbed molecule, far too high. This sort missed our check against the temperatures at which chlorosilanes and TiCl₄ begin to etch fluoride powders, which tests only an order. Over 17 cases, the energy of an atom's whole removal from one flat face in r²SCAN+rVV10 put 28 of 38 like pairs (74%) in the measured order, where the mark was 75% and chance gives 50%. Those cases rest on seven slabs, and no other ligand or sort of surface was tested. With two or more ligands on the atom, one search alone can miss a far lower form. "], "members": [{"member": "1", "note": "[surface] + C₂H₆ → [vacancy] + ZnF(C₂H₅) + HF. In r²SCAN+rVV10 the vacancy can heal by 0.7 eV.", "r²SCAN+rVV10": 4.74, "HSE06-D3(BJ)": 4.24, "rev-vdW-DF2": 3.73, "RPBE": 2.5, "ωB97M-V": 4.55}, {"member": "2", "note": "[surface] + 2 C₂H₆ → [vacancy] + Zn(C₂H₅)₂ + 2 HF. In r²SCAN+rVV10 the vacancy can heal by 0.7 eV.", "r²SCAN+rVV10": 6.06, "HSE06-D3(BJ)": 5.46, "rev-vdW-DF2": 4.99, "RPBE": 3.78, "ωB97M-V": 5.82}], "agreement": {"margin": 0.03, "all methods but RPBE": {"on_each_member's_sign": {"agree": 2, "disagree": 0}, "on_each_pair's_order": {"agree": 1, "disagree": 0}}, "all methods": {"on_each_member's_sign": {"agree": 2, "disagree": 0}, "on_each_pair's_order": {"agree": 1, "disagree": 0}}, "HSE06-D3(BJ) against r²SCAN+rVV10": {"on_each_member's_sign": {"agree": 2, "disagree": 0}, "on_each_pair's_order": {"agree": 1, "disagree": 0}, "mean_difference": -0.55, "mean_absolute_difference_as_percent_of_the_mean_size": 10.2, "mean_absolute_difference_in_changes_between_members_as_percent_of_their_mean_size": 7.6}, "rev-vdW-DF2 against r²SCAN+rVV10": {"on_each_member's_sign": {"agree": 2, "disagree": 0}, "on_each_pair's_order": {"agree": 1, "disagree": 0}, "mean_difference": -1.04, "mean_absolute_difference_as_percent_of_the_mean_size": 19.3, "mean_absolute_difference_in_changes_between_members_as_percent_of_their_mean_size": 4.5}, "ωB97M-V against r²SCAN+rVV10": {"on_each_member's_sign": {"agree": 2, "disagree": 0}, "on_each_pair's_order": {"agree": 1, "disagree": 0}, "mean_difference": -0.215, "mean_absolute_difference_as_percent_of_the_mean_size": 4.0, "mean_absolute_difference_in_changes_between_members_as_percent_of_their_mean_size": 3.8}, "RPBE against r²SCAN+rVV10": {"on_each_member's_sign": {"agree": 2, "disagree": 0}, "on_each_pair's_order": {"agree": 1, "disagree": 0}, "mean_difference": -2.26, "mean_absolute_difference_as_percent_of_the_mean_size": 41.9, "mean_absolute_difference_in_changes_between_members_as_percent_of_their_mean_size": 3.0}}}, {"quantity": "the energy of the whole removal from the bulk crystal, in eV", "methods_and_checks": ["A model of a step in thermal atomic layer etching. Materials and reagents are varied systematically, so this pair needn't be a known or workable etch. Each value is the energy of its equation's right side less the left, so a large positive one is a very unfavourable step. What isn't in square brackets is a gas. Each gas is the one written molecule, though some would condense or form dimers, as those of Al and Ga do strongly. Plane-wave PAW DFT, with no zero-point terms. Learned potentials proposed the structures, r²SCAN+rVV10 converged them, and any other method is a single point on those. RPBE has no dispersion term, so can put a state that dispersion binds, as it does a large adsorbed molecule, far too high. This sort missed our check against the temperatures at which chlorosilanes and TiCl₄ begin to etch fluoride powders, which tests only an order. Over 17 cases, the energy of an atom's whole removal from one flat face in r²SCAN+rVV10 put 28 of 38 like pairs (74%) in the measured order, where the mark was 75% and chance gives 50%. Those cases rest on seven slabs, and no other ligand or sort of surface was tested. With two or more ligands on the atom, one search alone can miss a far lower form. "], "members": [{"member": "1", "note": "[Zn's share of the crystal] + C₂H₆ → ZnF(C₂H₅) + HF.", "r²SCAN+rVV10": 3.57, "HSE06-D3(BJ)": 3.23, "rev-vdW-DF2": 2.8, "RPBE": 1.95, "ωB97M-V": 3.43}, {"member": "2", "note": "[Zn's share of the crystal] + 2 C₂H₆ → Zn(C₂H₅)₂ + 2 HF.", "r²SCAN+rVV10": 4.88, "HSE06-D3(BJ)": 4.45, "rev-vdW-DF2": 4.07, "RPBE": 3.23, "ωB97M-V": 4.69}], "agreement": {"margin": 0.03, "all methods but RPBE": {"on_each_member's_sign": {"agree": 2, "disagree": 0}, "on_each_pair's_order": {"agree": 1, "disagree": 0}}, "all methods": {"on_each_member's_sign": {"agree": 2, "disagree": 0}, "on_each_pair's_order": {"agree": 1, "disagree": 0}}, "HSE06-D3(BJ) against r²SCAN+rVV10": {"on_each_member's_sign": {"agree": 2, "disagree": 0}, "on_each_pair's_order": {"agree": 1, "disagree": 0}, "mean_difference": -0.385, "mean_absolute_difference_as_percent_of_the_mean_size": 9.1, "mean_absolute_difference_in_changes_between_members_as_percent_of_their_mean_size": 6.9}, "rev-vdW-DF2 against r²SCAN+rVV10": {"on_each_member's_sign": {"agree": 2, "disagree": 0}, "on_each_pair's_order": {"agree": 1, "disagree": 0}, "mean_difference": -0.79, "mean_absolute_difference_as_percent_of_the_mean_size": 18.7, "mean_absolute_difference_in_changes_between_members_as_percent_of_their_mean_size": 3.1}, "ωB97M-V against r²SCAN+rVV10": {"on_each_member's_sign": {"agree": 2, "disagree": 0}, "on_each_pair's_order": {"agree": 1, "disagree": 0}, "mean_difference": -0.165, "mean_absolute_difference_as_percent_of_the_mean_size": 3.9, "mean_absolute_difference_in_changes_between_members_as_percent_of_their_mean_size": 3.8}, "RPBE against r²SCAN+rVV10": {"on_each_member's_sign": {"agree": 2, "disagree": 0}, "on_each_pair's_order": {"agree": 1, "disagree": 0}, "mean_difference": -1.63, "mean_absolute_difference_as_percent_of_the_mean_size": 38.7, "mean_absolute_difference_in_changes_between_members_as_percent_of_their_mean_size": 2.3}}}, {"quantity": "the energy to take up the last ligand from another reagent, in eV", "methods_and_checks": ["A model of a step in thermal atomic layer etching. Materials and reagents are varied systematically, so this pair needn't be a known or workable etch. Each value is the energy of its equation's right side less the left, so a large positive one is a very unfavourable step. What isn't in square brackets is a gas. Each gas is the one written molecule, though some would condense or form dimers, as those of Al and Ga do strongly. Plane-wave PAW DFT, with no zero-point terms. Learned potentials proposed the structures, r²SCAN+rVV10 converged them, and any other method is a single point on those. RPBE has no dispersion term, so can put a state that dispersion binds, as it does a large adsorbed molecule, far too high. This sort missed our check against the temperatures at which chlorosilanes and TiCl₄ begin to etch fluoride powders, which tests only an order. Over 17 cases, the energy of an atom's whole removal from one flat face in r²SCAN+rVV10 put 28 of 38 like pairs (74%) in the measured order, where the mark was 75% and chance gives 50%. Those cases rest on seven slabs, and no other ligand or sort of surface was tested. With two or more ligands on the atom, one search alone can miss a far lower form. "], "members": [{"member": "1", "note": "[surface] + Zn(C₂H₅)₂ → [Zn with 1 C₂H₅] + ZnF(C₂H₅). By a learned potential, the surface with 1 C₂H₅ on its Zn atom and 1 F fewer is metastable by about 0.6 eV.", "r²SCAN+rVV10": 0.82, "HSE06-D3(BJ)": 0.87, "rev-vdW-DF2": 0.72, "RPBE": 1.14, "ωB97M-V": 0.88}, {"member": "2", "note": "[Zn with 1 C₂H₅] + Zn(C₂H₅)₂ → [Zn with 2 C₂H₅] + ZnF(C₂H₅). With 2 C₂H₅, the Zn atom has moved 2.2 Å from its site, and is already partly removed. With 2 C₂H₅, a ligand is mainly bonded to a neighbouring Zn atom. By a learned potential, the surface with 2 C₂H₅ on its Zn atom and 2 F fewer is metastable by about 1.2 eV.", "r²SCAN+rVV10": 0.6, "HSE06-D3(BJ)": 0.41, "rev-vdW-DF2": 0.18, "RPBE": -0.08, "ωB97M-V": 0.6}], "agreement": {"margin": 0.03, "all methods but RPBE": {"on_each_member's_sign": {"agree": 2, "disagree": 0}, "on_each_pair's_order": {"agree": 1, "disagree": 0}}, "all methods": {"on_each_member's_sign": {"agree": 1, "disagree": 1}, "on_each_pair's_order": {"agree": 1, "disagree": 0}}, "HSE06-D3(BJ) against r²SCAN+rVV10": {"on_each_member's_sign": {"agree": 2, "disagree": 0}, "on_each_pair's_order": {"agree": 1, "disagree": 0}, "mean_difference": -0.07, "mean_absolute_difference_as_percent_of_the_mean_size": 16.9, "mean_absolute_difference_in_changes_between_members_as_percent_of_their_mean_size": 109.1}, "rev-vdW-DF2 against r²SCAN+rVV10": {"on_each_member's_sign": {"agree": 2, "disagree": 0}, "on_each_pair's_order": {"agree": 1, "disagree": 0}, "mean_difference": -0.26, "mean_absolute_difference_as_percent_of_the_mean_size": 36.6, "mean_absolute_difference_in_changes_between_members_as_percent_of_their_mean_size": 145.5}, "ωB97M-V against r²SCAN+rVV10": {"on_each_member's_sign": {"agree": 2, "disagree": 0}, "on_each_pair's_order": {"agree": 1, "disagree": 0}, "mean_difference": 0.03, "mean_absolute_difference_as_percent_of_the_mean_size": 4.2, "mean_absolute_difference_in_changes_between_members_as_percent_of_their_mean_size": 27.3}, "RPBE against r²SCAN+rVV10": {"on_each_member's_sign": {"agree": 1, "disagree": 1}, "on_each_pair's_order": {"agree": 1, "disagree": 0}, "mean_difference": -0.18, "mean_absolute_difference_as_percent_of_the_mean_size": 70.4, "mean_absolute_difference_in_changes_between_members_as_percent_of_their_mean_size": 454.5}}}, {"quantity": "the energy of the whole removal from this site by that reagent, in eV", "methods_and_checks": ["A model of a step in thermal atomic layer etching. Materials and reagents are varied systematically, so this pair needn't be a known or workable etch. Each value is the energy of its equation's right side less the left, so a large positive one is a very unfavourable step. What isn't in square brackets is a gas. Each gas is the one written molecule, though some would condense or form dimers, as those of Al and Ga do strongly. Plane-wave PAW DFT, with no zero-point terms. Learned potentials proposed the structures, r²SCAN+rVV10 converged them, and any other method is a single point on those. RPBE has no dispersion term, so can put a state that dispersion binds, as it does a large adsorbed molecule, far too high. This sort missed our check against the temperatures at which chlorosilanes and TiCl₄ begin to etch fluoride powders, which tests only an order. Over 17 cases, the energy of an atom's whole removal from one flat face in r²SCAN+rVV10 put 28 of 38 like pairs (74%) in the measured order, where the mark was 75% and chance gives 50%. Those cases rest on seven slabs, and no other ligand or sort of surface was tested. With two or more ligands on the atom, one search alone can miss a far lower form. "], "members": [{"member": "1", "note": "[surface] + Zn(C₂H₅)₂ → [vacancy] + 2 ZnF(C₂H₅). In r²SCAN+rVV10 the vacancy can heal by 0.7 eV.", "r²SCAN+rVV10": 3.42, "HSE06-D3(BJ)": 3.03, "rev-vdW-DF2": 2.46, "RPBE": 1.22, "ωB97M-V": 3.29}, {"member": "2", "note": "[surface] + Zn(C₂H₅)₂ → [vacancy] + 2 ZnF(C₂H₅). In r²SCAN+rVV10 the vacancy can heal by 0.7 eV.", "r²SCAN+rVV10": 3.42, "HSE06-D3(BJ)": 3.03, "rev-vdW-DF2": 2.46, "RPBE": 1.22, "ωB97M-V": 3.29}], "agreement": {"margin": 0.03, "all methods but RPBE": {"on_each_member's_sign": {"agree": 2, "disagree": 0}, "on_each_pair's_order": {"agree": 0, "disagree": 0, "too_close_to_tell": 1}}, "all methods": {"on_each_member's_sign": {"agree": 2, "disagree": 0}, "on_each_pair's_order": {"agree": 0, "disagree": 0, "too_close_to_tell": 1}}, "HSE06-D3(BJ) against r²SCAN+rVV10": {"on_each_member's_sign": {"agree": 2, "disagree": 0}, "on_each_pair's_order": {"agree": 0, "disagree": 0, "too_close_to_tell": 1}, "mean_difference": -0.39, "mean_absolute_difference_as_percent_of_the_mean_size": 11.4, "mean_absolute_difference_in_changes_between_members_as_percent_of_their_mean_size": null}, "rev-vdW-DF2 against r²SCAN+rVV10": {"on_each_member's_sign": {"agree": 2, "disagree": 0}, "on_each_pair's_order": {"agree": 0, "disagree": 0, "too_close_to_tell": 1}, "mean_difference": -0.96, "mean_absolute_difference_as_percent_of_the_mean_size": 28.1, "mean_absolute_difference_in_changes_between_members_as_percent_of_their_mean_size": null}, "ωB97M-V against r²SCAN+rVV10": {"on_each_member's_sign": {"agree": 2, "disagree": 0}, "on_each_pair's_order": {"agree": 0, "disagree": 0, "too_close_to_tell": 1}, "mean_difference": -0.13, "mean_absolute_difference_as_percent_of_the_mean_size": 3.8, "mean_absolute_difference_in_changes_between_members_as_percent_of_their_mean_size": null}, "RPBE against r²SCAN+rVV10": {"on_each_member's_sign": {"agree": 2, "disagree": 0}, "on_each_pair's_order": {"agree": 0, "disagree": 0, "too_close_to_tell": 1}, "mean_difference": -2.2, "mean_absolute_difference_as_percent_of_the_mean_size": 64.3, "mean_absolute_difference_in_changes_between_members_as_percent_of_their_mean_size": null}}}]}